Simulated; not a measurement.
{"subject": "ZnO with Re on 2.78% of the Zn sites (1.2×10²¹ cm⁻³)", "series": ["Dopants on 2.78% of the Zn sites of ZnO (1.2×10²¹ cm⁻³)", "Re on Zn in ZnO"], "host": {"name": "ZnO", "space_group": "P6_3mc", "conventional_vectors_ang": {"a": [3.235, 0.0, 0.0], "b": [-1.618, 2.802, 0.0], "c": [0.0, 0.0, 5.212]}, "about": "Its lattice was relaxed beforehand in our DFT code, with r²SCAN.", "conduction_edge_at": "Γ", "valence_edge_at": "Γ"}, "cell": {"about": "One neutral dopant in a periodic cell with the undoped lattice, so the dopants form an ordered array, all of them substitutional, with no pairs, clusters or compensating defects. It doesn't show whether so much can be dissolved, or how much of it would be active in a real sample. In particular, one neutral dopant can't form a negative DX centre by taking another's electron.", "formula": "Zn35O36Re", "nearest_dopants_apart_ang": 9.7, "vectors_ang": [[9.706, 0.0, 0.0], [4.853, 8.406, 0.0], [0.0, 0.0, 10.423]]}, "structure": {"method": "r²SCAN in VASP 6.6.1 (our patched build), on a k-mesh of 3×3×3, through Γ, with our own optimiser. PBEsol first relaxed 7 starts with no symmetry in a cell of 72 atoms: the dopant on its site, with its neighbours moved out or in, with a bond broken in either of two ways, and shaken. r²SCAN then relaxed the lowest few there, each with the symmetry that it nearly had, and the best once more with no symmetry and a bond stretched. That search was repeated in a cell of 32 atoms, where free electrons cost more, and its best form, if new, was tried too. A form with less symmetry is taken only if it's lower by about 0.03 eV. In r²SCAN, a dopant whose valence differs from the replaced atom's began with a moment, and unless one is given lost it, or was lower without it. A hybrid's own relaxation, which wasn't run, might trap a carrier that this leaves free.", "known_error": "The search can miss a lower form for a dopant with two or more spare electrons. ", "site": "Zn site, beside 4 O", "point_group": "1", "keeps_the_site's_symmetry": false, "dopant's_move_ang": 0.44, "bonds_ang": ["O 1.865", "O 2.012", "O 2.029", "O 2.307"], "moment_bohr_magnetons": 3.0, "the_replaced_atom's_bonds_ang": ["O 1.971", "O 1.971", "O 1.971", "O 1.978"], "atoms_near_the_dopant_ang": ["Re 0.000 0.000 0.000", "O -0.972 1.164 -1.085", "O 1.458 -1.309 -0.458", "O -0.025 -0.503 1.966", "O -1.758 -1.404 -0.512", "Zn 1.423 2.188 0.185", "Zn -0.046 1.465 2.600", "Zn -1.931 2.438 0.093", "Zn 3.183 -0.376 0.101", "Zn -0.174 1.482 -2.845", "Zn 1.491 -1.332 -2.534", "O -0.108 -0.458 -3.247", "Zn -1.722 -1.336 -2.490", "Zn -3.363 -0.412 0.044", "Zn -1.719 -1.370 2.629", "Zn 1.611 -1.395 2.689", "O 3.127 1.453 -0.575", "Zn 1.457 -3.229 0.102", "O -1.717 2.373 2.044", "O 1.602 2.431 2.195", "Zn -1.798 -3.266 0.077", "O 3.186 -0.419 2.071", "O -3.523 1.460 -0.531", "O -3.320 -0.423 2.032", "O 1.529 -3.246 2.061", "O -0.139 -4.121 -0.556", "O -1.700 -3.227 2.054"], "other_forms": [{"energy_over_it_eV": 0.17, "site": "Zn site, beside 4 O", "point_group": "m", "keeps_the_site's_symmetry": false, "dopant's_move_ang": 0.56, "bonds_ang": ["O 1.842", "O 2.069", "O 2.069", "O 2.116"], "moment_bohr_magnetons": 1.17}, {"energy_over_it_eV": 0.19, "site": "Zn site, beside 4 O", "point_group": "m", "keeps_the_site's_symmetry": false, "dopant's_move_ang": 0.56, "bonds_ang": ["O 1.845", "O 2.039", "O 2.106", "O 2.106"], "moment_bohr_magnetons": 1.18}, {"energy_over_it_eV": 0.33, "site": "Zn site, beside 4 O", "point_group": "3m", "keeps_the_site's_symmetry": true, "dopant's_move_ang": 0.34, "bonds_ang": ["O 2.001", "O 2.160", "O 2.160", "O 2.160"], "moment_bohr_magnetons": 4.74}, {"energy_over_it_eV": 0.34, "site": "Zn site, beside 4 O", "point_group": "3m", "keeps_the_site's_symmetry": true, "dopant's_move_ang": 0.31, "bonds_ang": ["O 2.089", "O 2.105", "O 2.105", "O 2.105", "O 2.131"], "moment_bohr_magnetons": 4.08}, {"energy_over_it_eV": 0.37, "site": "Zn site, beside 4 O", "point_group": "m", "keeps_the_site's_symmetry": false, "dopant's_move_ang": 0.37, "bonds_ang": ["O 1.933", "O 1.933", "O 1.972", "O 2.096"], "moment_bohr_magnetons": 0.54}], "notes": ["Another site or form lies close, and the other methods might prefer it."]}, "lattice_strain": {"method": "r²SCAN in VASP 6.6.1 (our patched build): the doped cell's stress, less the undoped cell's and corrected for the plane waves' cutoff and the forces left on its atoms, over the host's stiffness. This is the strain that would free the cell, to first order, averaged over the dopant's orientations. It includes the free carriers' own effect. The bands below are at the undoped lattice, and the gap's further change is the undoped host's under this strain, in r²SCAN.", "known_error": "Against measured lattices, for 17 dopants in Si, Ge, diamond, GaAs, GaSb and two oxides, the median error in the strain over the dopants' density was 0.25 Å³, or 9%, with every sign right, which passed our check. In those oxides, Nb's in SrTiO₃ was 1% too large, and Sn's in In₂O₃ 37% too small. It has no layered host.", "mean_linear_strain_percent": 0.225, "by_axis_percent": {"across c": 0.223, "along c": 0.231}, "linear_strain_over_the_dopants'_density_ang3": 1.92, "gap's_further_change_eV": -0.01}, "bands": {"method": "Each method is a self-consistent run in VASP 6.6.1 (our patched build) on the structure above, with a Gaussian smearing of 0.08 eV and no spin–orbit coupling. Our own script unfolds its orbitals by projecting them on the host's Bloch states. A doped cell's band edge is where most of the weight of the host's edge state has gone, so the dopant's own states may lie in the gap beyond it. Where the dopant splits degenerate states, an edge or valley is the mean of those that fold onto one k-point of the cell. Changes are from the same cell with no dopant, and an edge's own shift is against the mean potential at the cores of the host's atoms beyond the dopant's neighbours. A share on an atom is that of the weight within all the atoms' spheres. Carriers count as free where over half of their orbital (or 35%, if that gives a whole number of them) lies on the host's few states nearest the edge, or nearly all on its nearest dozen, and the edge itself holds some. Two filled orbitals that share one such state evenly count as one. The plane waves reach 430 eV, with the PAW files O_GW, Re_pv and Zn_GW. Levels are from the doped cell's valence edge, and their ranges are over the k-points that were run. The dopant's own are the states with over a quarter of their weight on it, within the energies that were looked at. For these levels, an edge that isn't well defined is taken as the undoped cell's, aligned by the potential at the cores, or, in a cell with no free carriers or partly filled band, as its lowest empty level, if that is higher.", "known_error": "Which of a dopant's carriers are bound, and its own levels, weren't checked against measurements, and one dopant in a cell can't be a mixture of charge states. Mo on 6.25% of In₂O₃'s In sites has no free electrons here in HSE06, though measured Mo-doped films have 2 to 5×10²⁰ cm⁻³. In our tests on F in ZnO and Al in Si, a cutoff of 620 eV with finer grids moved the meta-GGAs' change of gap, Fermi level and mass by at most 1%. For Al in 54 atoms of Si, a finer k-mesh moved HSE06's by 3%, 1% and under 1%. The array's shape matters. For 147 dopants in two shapes of cell, scaled to one concentration, r²SCAN's change of gap differed by a median of 0.012 eV (28% of it), and for one in ten by over 0.04 eV, or more than its own size. ", "HSE06, a screened hybrid": {"k_mesh": "2×2×2, shifted off Γ", "spin": "It was started with a moment, and the array's moments are all parallel. An edge's level is the two spins' mean.", "outcome": "It gives no free carriers.", "moment_bohr_magnetons": {"cell": 3.0, "in_the_dopant's_sphere": 2.32, "in_its_neighbours'": 0.27}, "undoped_gap_eV": 2.514, "conduction_edge": {"note": "It isn't well defined, since the dopant spreads its weight over levels that lie well apart.", "split_in_the_minority_spin_between": [{"shift_eV": -0.929, "weight_percent": 40}, {"shift_eV": 0.511, "weight_percent": 55}]}, "valence_edge": {"shift_eV": -0.059, "weight_kept_percent": 83, "on_the_dopant_percent": 0.5, "minority_spin_over_majority_eV": 0.022}, "gap_between_the_cell's_filled_and_empty_bands_at_the_k_points_run_eV": 0.934, "conduction_band_at_the_level_that_one_electron_for_each_dopant_would_reach": {"slope_over_the_undoped_band's": 0.85, "with_only_the_seven_nearest_put_down_to_the_array": 0.84, "with_the_array's_own_slowing": 0.78, "weight_kept_percent": 81, "on_the_dopant_percent": 9.4, "mostly_in_its_shell": "d", "on_the_replaced_atom_when_undoped_percent": 1.3}, "impurity_bands_in_the_gap": [{"spin": "majority", "range_at_its_few_k_points_eV": [0.46, 0.51], "on_the_dopant_percent": 66, "on_its_neighbours_percent": 19, "can_hold_electrons": 1}, {"spin": "majority", "range_at_its_few_k_points_eV": [1.14, 1.4], "on_the_dopant_percent": 59, "on_its_neighbours_percent": 24, "can_hold_electrons": 2}, {"spin": "majority", "range_at_its_few_k_points_eV": [1.43, 1.71], "on_the_dopant_percent": 46, "on_its_neighbours_percent": 22, "can_hold_electrons": 1}, {"spin": "minority", "range_at_its_few_k_points_eV": [1.64, 2.11], "on_the_dopant_percent": 30, "on_its_neighbours_percent": 17, "can_hold_electrons": 1}], "dopant's_own_levels": [{"shell": "d", "lies": "in the gap", "spin": "majority", "mean_eV": 0.48, "range_eV": [0.46, 0.51], "filled_percent": 100, "on_the_dopant_percent": 66}, {"shell": "d", "lies": "in the gap", "spin": "majority", "mean_eV": 1.4, "range_eV": [1.18, 1.71], "filled_percent": 100, "on_the_dopant_percent": 56}, {"shell": "d", "lies": "in the gap", "spin": "minority", "mean_eV": 1.99, "range_eV": [1.76, 2.11], "filled_percent": 100, "on_the_dopant_percent": 30}, {"shell": "d", "lies": "in the conduction band", "spin": "majority", "mean_eV": 4.57, "range_eV": [4.48, 4.71], "filled_percent": 0, "on_the_dopant_percent": 51}, {"shell": "d", "lies": "in the conduction band", "spin": "minority", "mean_eV": 4.59, "range_eV": [4.02, 5.01], "filled_percent": 0, "on_the_dopant_percent": 57}, {"shell": "d", "lies": "in the conduction band", "spin": "minority", "mean_eV": 5.65, "range_eV": [5.53, 5.87], "filled_percent": 0, "on_the_dopant_percent": 44}], "energies_looked_at_eV": [-1.1, 6.5], "notes": ["Its k-mesh is too coarse to give a wide band's mean level or filling, and may part one such band into several entries."]}, "r²SCAN, a meta-GGA": {"k_mesh": "3×3×3, through Γ", "spin": "It was started with a moment, and the array's moments are all parallel. An edge's level is the two spins' mean.", "outcome": "It gives no free carriers.", "moment_bohr_magnetons": {"cell": 3.0, "in_the_dopant's_sphere": 2.27, "in_its_neighbours'": 0.31}, "undoped_gap_eV": 1.232, "conduction_edge": {"note": "It isn't well defined, since the dopant spreads its weight over levels that lie well apart.", "split_in_the_majority_spin_between": [{"shift_eV": -0.683, "weight_percent": 43}, {"shift_eV": 0.632, "weight_percent": 45}]}, "valence_edge": {"shift_eV": -0.055, "weight_kept_percent": 81, "on_the_dopant_percent": 0.7, "minority_spin_over_majority_eV": 0.02}, "gap_between_the_cell's_filled_and_empty_bands_at_the_k_points_run_eV": 0.458, "conduction_band_at_the_level_that_one_electron_for_each_dopant_would_reach": {"slope_over_the_undoped_band's": 0.84, "with_only_the_seven_nearest_put_down_to_the_array": 0.83, "with_the_array's_own_slowing": 0.76, "weight_kept_percent": 78, "on_the_dopant_percent": 12.0, "mostly_in_its_shell": "d", "on_the_replaced_atom_when_undoped_percent": 1.2}, "impurity_bands_in_the_gap": [{"spin": "majority", "mean_eV": 0.34, "range_eV": [0.32, 0.36], "filled_percent": 100, "on_the_dopant_percent": 64, "on_its_neighbours_percent": 18, "can_hold_electrons": 1}, {"spin": "majority", "mean_eV": 0.92, "range_eV": [0.6, 0.99], "filled_percent": 100, "on_the_dopant_percent": 35, "on_its_neighbours_percent": 21, "can_hold_electrons": 1}, {"spin": "majority", "mean_eV": 1.21, "range_eV": [1.14, 1.28], "filled_percent": 100, "on_the_dopant_percent": 61, "on_its_neighbours_percent": 23, "can_hold_electrons": 2}, {"spin": "minority", "mean_eV": 1.35, "range_eV": [0.87, 1.46], "filled_percent": 100, "on_the_dopant_percent": 26, "on_its_neighbours_percent": 16, "can_hold_electrons": 1}], "dopant's_own_levels": [{"shell": "d", "lies": "in the gap", "spin": "majority", "mean_eV": 0.34, "range_eV": [0.32, 0.36], "filled_percent": 100, "on_the_dopant_percent": 64}, {"shell": "d", "lies": "in the gap", "spin": "majority", "mean_eV": 1.15, "range_eV": [0.81, 1.28], "filled_percent": 100, "on_the_dopant_percent": 55}, {"shell": "d", "lies": "in the conduction band", "spin": "majority", "mean_eV": 3.17, "range_eV": [3.05, 3.3], "filled_percent": 0, "on_the_dopant_percent": 54}, {"shell": "d", "lies": "in the conduction band", "spin": "minority", "mean_eV": 3.42, "range_eV": [2.52, 4.56], "filled_percent": 0, "on_the_dopant_percent": 57}], "energies_looked_at_eV": [-1.1, 5.4]}, "TASK, a meta-GGA made for band gaps": {"k_mesh": "3×3×3, through Γ", "spin": "It was started with a moment, and the array's moments are all parallel. An edge's level is the two spins' mean.", "outcome": "It gives no free carriers.", "moment_bohr_magnetons": {"cell": 3.0, "in_the_dopant's_sphere": 2.51, "in_its_neighbours'": 0.18}, "undoped_gap_eV": 2.069, "conduction_edge": {"note": "It isn't well defined, since the dopant spreads its weight over levels that lie well apart.", "split_in_the_minority_spin_between": [{"shift_eV": -0.821, "weight_percent": 37}, {"shift_eV": 0.46, "weight_percent": 57}]}, "valence_edge": {"shift_eV": -0.055, "weight_kept_percent": 81, "on_the_dopant_percent": 0.9, "minority_spin_over_majority_eV": 0.022}, "gap_between_the_cell's_filled_and_empty_bands_at_the_k_points_run_eV": 0.843, "impurity_bands_in_the_gap": [{"spin": "majority", "mean_eV": 0.27, "range_eV": [0.25, 0.29], "filled_percent": 100, "on_the_dopant_percent": 60, "on_its_neighbours_percent": 19, "can_hold_electrons": 1}, {"spin": "majority", "mean_eV": 0.94, "range_eV": [0.78, 0.98], "filled_percent": 100, "on_the_dopant_percent": 39, "on_its_neighbours_percent": 22, "can_hold_electrons": 1}, {"spin": "majority", "mean_eV": 1.26, "range_eV": [1.18, 1.33], "filled_percent": 100, "on_the_dopant_percent": 60, "on_its_neighbours_percent": 25, "can_hold_electrons": 2}, {"spin": "minority", "mean_eV": 1.59, "range_eV": [1.3, 1.68], "filled_percent": 100, "on_the_dopant_percent": 28, "on_its_neighbours_percent": 16, "can_hold_electrons": 1}], "dopant's_own_levels": [{"shell": "d", "lies": "in the gap", "spin": "majority", "mean_eV": 0.27, "range_eV": [0.26, 0.29], "filled_percent": 100, "on_the_dopant_percent": 60}, {"shell": "d", "lies": "in the gap", "spin": "majority", "mean_eV": 1.18, "range_eV": [0.78, 1.33], "filled_percent": 100, "on_the_dopant_percent": 55}, {"shell": "d", "lies": "in the gap", "spin": "minority", "mean_eV": 1.61, "range_eV": [1.44, 1.68], "filled_percent": 100, "on_the_dopant_percent": 28}, {"shell": "d", "lies": "in the conduction band", "spin": "majority", "mean_eV": 3.26, "range_eV": [3.22, 3.42], "filled_percent": 0, "on_the_dopant_percent": 57}, {"shell": "d", "lies": "in the conduction band", "spin": "minority", "mean_eV": 4.25, "range_eV": [3.51, 5.4], "filled_percent": 0, "on_the_dopant_percent": 59}], "energies_looked_at_eV": [-1.1, 6.0]}, "LAK, a meta-GGA made for gaps and bonding": {"k_mesh": "3×3×3, through Γ", "spin": "It was started with a moment, and the array's moments are all parallel. An edge's level is the two spins' mean.", "outcome": "It gives no free carriers.", "moment_bohr_magnetons": {"cell": 3.0, "in_the_dopant's_sphere": 2.41, "in_its_neighbours'": 0.3}, "undoped_gap_eV": 1.465, "conduction_edge": {"note": "It isn't well defined, since the dopant spreads its weight over levels that lie well apart.", "split_in_the_minority_spin_between": [{"shift_eV": -0.502, "weight_percent": 54}, {"shift_eV": 0.603, "weight_percent": 41}]}, "valence_edge": {"shift_eV": -0.057, "weight_kept_percent": 79, "on_the_dopant_percent": 1.3, "minority_spin_over_majority_eV": 0.023}, "gap_between_the_cell's_filled_and_empty_bands_at_the_k_points_run_eV": 0.511, "conduction_band_at_the_level_that_one_electron_for_each_dopant_would_reach": {"slope_over_the_undoped_band's": 0.86, "with_only_the_seven_nearest_put_down_to_the_array": 0.85, "with_the_array's_own_slowing": 0.78, "weight_kept_percent": 80, "on_the_dopant_percent": 9.6, "mostly_in_its_shell": "d", "on_the_replaced_atom_when_undoped_percent": 1.2}, "impurity_bands_in_the_gap": [{"spin": "majority", "mean_eV": 0.19, "range_eV": [0.17, 0.2], "filled_percent": 100, "on_the_dopant_percent": 59, "on_its_neighbours_percent": 19, "can_hold_electrons": 1}, {"spin": "majority", "mean_eV": 1.04, "range_eV": [0.66, 1.19], "filled_percent": 100, "on_the_dopant_percent": 52, "on_its_neighbours_percent": 23, "can_hold_electrons": 3}, {"spin": "minority", "mean_eV": 1.43, "range_eV": [1.02, 1.54], "filled_percent": 100, "on_the_dopant_percent": 26, "on_its_neighbours_percent": 16, "can_hold_electrons": 1}], "dopant's_own_levels": [{"shell": "d", "lies": "in the gap", "spin": "majority", "mean_eV": 0.19, "range_eV": [0.17, 0.2], "filled_percent": 100, "on_the_dopant_percent": 59}, {"shell": "d", "lies": "in the gap", "spin": "majority", "mean_eV": 1.06, "range_eV": [0.8, 1.19], "filled_percent": 100, "on_the_dopant_percent": 54}, {"shell": "d", "lies": "in the conduction band", "spin": "majority", "mean_eV": 3.25, "range_eV": [3.14, 3.43], "filled_percent": 0, "on_the_dopant_percent": 55}, {"shell": "d", "lies": "in the conduction band", "spin": "minority", "mean_eV": 3.83, "range_eV": [3.1, 4.78], "filled_percent": 0, "on_the_dopant_percent": 56}], "energies_looked_at_eV": [-1.1, 5.5]}, "agreement": "The methods agree on the number of free carriers."}, "run_times": ["PBEsol relaxation of a doped cell in VASP, 7 runs (72 atoms): 1,028 to 1,850 s each on 16 vCPUs (AMD EPYC, Intel Xeon).", "r²SCAN relaxation of a doped cell in VASP, 11 runs (32 to 72 atoms): 1,375 to 8,729 s each on 32 vCPUs (AMD EPYC, Intel Xeon).", "PBEsol relaxation of a doped cell in VASP, 7 runs (32 atoms): 255 to 1,104 s each on 8 vCPUs (AMD EPYC).", "r²SCAN relaxation of a doped cell in VASP, 2 runs (32 atoms): 3,613 to 3,862 s each on 16 vCPUs (AMD EPYC).", "r²SCAN bands of the doped cell in VASP (72 atoms): 2,550 s on 32 vCPUs (AMD EPYC).", "r²SCAN bands of the undoped cell in VASP (72 atoms): 502 s on 32 vCPUs (AMD EPYC).", "TASK bands of the doped cell in VASP (72 atoms): 2,577 s on 32 vCPUs (Intel Xeon).", "TASK bands of the undoped cell in VASP (72 atoms): 549 s on 32 vCPUs (AMD EPYC).", "LAK bands of the doped cell in VASP (72 atoms): 2,448 s on 32 vCPUs (AMD EPYC).", "LAK bands of the undoped cell in VASP (72 atoms): 395 s on 32 vCPUs (Intel Xeon).", "HSE06 bands of the doped cell in VASP (72 atoms): 9,562 s on 32 vCPUs (Intel Xeon).", "HSE06 bands of the undoped cell in VASP (72 atoms): 3,887 s on 32 vCPUs (Intel Xeon).", "r²SCAN stress of the doped cell in VASP (72 atoms): 5,096 s on 32 vCPUs (AMD EPYC).", "r²SCAN stress of the undoped cell in VASP (72 atoms): 519 s on 32 vCPUs (Intel Xeon)."]}